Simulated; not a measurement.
{"formula": "Fe6RhPd12", "space_group": "R-3", "property": "orbital make-up of the electronic states", "method": {"name": "r²SCAN, with Löwdin's projections of the states", "program": "our DFT code", "known_error": "In our tests on 61 crystals, our DFT code and VASP agreed within 0.05 eV on a centre and 1 point on a share nine times in ten, but another choice of orbitals often changes a share by 10 to 60% of itself, and typically moves a centre by 0.1 eV, or by 0.3 for an early metal's d and 0.7 for a metal's p."}, "notes": ["Our DFT code projects the states on free atoms' orbitals, made orthogonal by Löwdin's method, and our own script averages over energy, so counts and shares are approximate.", "A shell's centre is the mean energy of the middle 80% of its filled states, over all its element's atoms, and its marks are the means around their 10% and 90% points. Its count includes its share of the bonds, so a formally empty shell has one too.", "Energies are from the Fermi level, and states are counted down to −12 eV. A shell may have gaps between its marks, so its centre is a mean and needn't be a level. Weight in a distant band can pull a mark far out, and the centre too.", "Densities of states are of both spins, and are converged to about 5%, except beside narrow peaks and in dips. Those at the Fermi level are averaged over about 0.1 eV, so beside a steep edge they take in its tail.", "The rest of the states lies in shells that aren't named, such as most elements' outer s, or in no orbital, as between the atoms. Most metals' empty p shells aren't projected on, so their neighbours' counts and shares take in part of that weight.", "The remaining notes are on the crystal's structure and ground state.", "r²SCAN puts the magnetic metals Cr, Fe and Co too low in energy beside many of their compounds, so one that has been made can seem unstable, most of all where that element is among its competing phases.", "r²SCAN can give a metal moments that are too large, or that the real one lacks, and can choose the wrong order."], "caution": "The crystal's structure or ground state is in some doubt; see the notes after the results.", "values": {"filled_shells": {"Fe 3d": {"electrons_per_atom": 6.5, "centre_eV": -3.53, "lower_mark_eV": -5.4, "upper_mark_eV": -0.9}, "Rh 4d": {"electrons_per_atom": 8.3, "centre_eV": -2.3, "lower_mark_eV": -4.9, "upper_mark_eV": -0.5}, "Pd 4d": {"electrons_per_atom": 9.3, "centre_eV": -3.19, "lower_mark_eV": -5.2, "upper_mark_eV": -1.2}}, "states_at_the_fermi_level_per_eV_per_atom": 0.65, "mean_states_per_eV_per_atom_in_ranges_from_the_fermi_level": {"−1.5 to 0 eV": 1.0, "−0.3 to 0 eV": 0.69, "0 to 0.3 eV": 0.69, "0 to 1.5 eV": 0.85}, "shares_at_the_fermi_level_percent": {"Fe 3d": 42, "Pd 4d": 31, "Rh 4d": 10, "the rest": 17}, "states_at_the_fermi_level_per_eV_per_atom_of_its_element": {"Fe 3d": 0.86, "Rh 4d": 1.24, "Pd 4d": 0.32}}, "structure": {"cell": {"a": 11.871, "c": 6.628}, "sites": [["Fe", "18f", 0.0291, 0.2777, 0.3376], ["Rh", "3a", 0, 0, 0], ["Pd", "18f", 0.0083, 0.1403, 0.6633], ["Pd", "18f", 0.0669, 0.5582, 0.6721]], "relaxed_in": "r²SCAN", "starting_structure": "a calculated one from the Alexandria database"}, "ground_state": {"method": "r²SCAN", "program": "our DFT code", "energy_above_hull_meV_per_atom": 66, "magnetic_order": "ferromagnetic"}, "notes_on_the_results": {"notes": ["Within 1.5 eV of the Fermi level the density of states, per eV and atom and averaged over about 0.1 eV, is highest (1.60) at the lower end of that range. Within 1.5 eV of the Fermi level it is lowest (0.63) at −0.40 eV.", "The remaining notes are on the crystal's structure and ground state.", "The ground state leaves out spin–orbit coupling, which is strong on Rh, and can change or remove the moments, and with them the order and any gap."]}, "run_times": {"this_property": ["Our DFT code, r²SCAN single point with density of states (19 atoms, 7×7×7 k-mesh, 12×12×12 k-mesh for the density of states, spin-polarised): 3.1 min on 16 vCPUs (AMD EPYC)."]}}